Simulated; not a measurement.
{"material": "amorphous B₀.₇Sc₀.₃O₁.₅ on AlGaAs₂", "family": "amorphous insulators on silicon, germanium and other cubic channels", "design": {"channel": "AlGaAs2", "host": "B", "guest": "Sc", "share": 0.3, "nitrogen": 0}, "what": "one cell of amorphous B₀.₇Sc₀.₃O₁.₅", "formula": "Sc15B35O75", "method": "Quenched from the melt with the learned potential PET-MAD, which also gave the vibrations, and relaxed with its cell in r²SCAN (our DFT code). The gap with vibrations is from one snapshot, so its difference from the gap at rest is noisy. A gap is at Γ. It passes over one filled level for every 20 anions, and up to as many empty ones that are spread over fewer than ten atoms. The optical permittivity is from r²SCAN in VASP.", "check_against_measurements": {"summary": "This method failed its check, against internal photoemission from one group on 12 channels and photoemission from seven groups on silicon. Between channels, a change in the insulator's conduction edge over the channel's valence edge was 0.68 eV off (root mean square), where 0.5 was allowed and predicting no change gives 0.70. A change of insulator was 0.69 eV off for electrons, against 0.64, and 0.87 for holes, against 0.92. Without silica, both were about twice as far off as predicting no change. Against internal photoemission, the conduction edges of insulators other than silica lay 0.5 eV too low on silicon, on average, and 0.5 eV too high on germanium. Barriers for holes were 0.7 eV too high on average, and Al₂O₃'s and HfO₂'s on silicon 0.9 to 2.3 eV too high. Nine of the alloy channels weren't compared, SiGe among them. The channel's gap, which the barrier for electrons subtracts, is unchecked, as are the density, the permittivity and the bonds.", "properties": {}}, "caveats": ["By our own rule, a cell is partly crystallised if its cations' strongest Bragg peak is over half a perfect crystal's. Glassy ones have 0.15 to 0.4 of it, and some lie between.", "The hybrid's gaps of these glasses can miss those of real films by about 2 eV either way. Silica's is 9.9 eV against a measured 8.9 (Afanas'ev and Stesmans, 2000)."], "quench_ps": 14.1, "partly_crystallised": false, "density_g_cm3": 2.208, "optical_permittivity_zz": 2.55, "gap_ev": {"r2scan": 4.852, "hse06": 6.217, "dielectric_dependent_pbe0": 8.366, "dielectric_dependent_pbe0_with_vibrations": 7.992}, "cations": {"B": {"anions_around": 3.057, "median_bond_angstrom": 1.369}, "Sc": {"anions_around": 5.933, "median_bond_angstrom": 2.133}}, "largest_force_left_ev_angstrom": 0.037, "structure_from_learned_potential": {"lattice_angstrom": [[11.965, 0.0, 0.0], [0.0, 11.965, 0.0], [0.0, 0.0, 11.965]], "sites_fractional": [["O", 0.2985, 0.873, 0.4542], ["O", 0.448, 0.8951, 0.6462], ["O", 0.8737, 0.9394, 0.5372], ["O", 0.1147, 0.9741, 0.769], ["B", 0.7246, 0.1678, 0.8394], ["Sc", 0.0576, 0.141, 0.8213], ["B", 0.5978, 0.9085, 0.1611], ["B", 0.4642, 0.7735, 0.2268], ["O", 0.8862, 0.5419, 0.151], ["O", 0.0349, 0.818, 0.8715], ["Sc", 0.6824, 0.2548, 0.6292], ["Sc", 0.8996, 0.5275, 0.9788], ["Sc", 0.3614, 0.3025, 0.7391], ["O", 0.6229, 0.9146, 0.8327], ["O", 0.3764, 0.6565, 0.7353], ["O", 0.7999, 0.2482, 0.7973], ["O", 0.5981, 0.3798, 0.3128], ["B", 0.3846, 0.9791, 0.6888], ["B", 0.187, 0.9229, 0.6985], ["B", 0.2305, 0.2481, 0.8992], ["O", 0.9034, 0.7293, 0.2324], ["B", 0.7663, 0.0187, 0.1706], ["B", 0.5858, 0.3828, 0.7922], ["B", 0.0547, 0.1808, 0.5688], ["O", 0.6268, 0.6158, 0.8189], ["B", 0.1185, 0.529, 0.8457], ["B", 0.8805, 0.1939, 0.4657], ["B", 0.3032, 0.5686, 0.7522], ["O", 0.5465, 0.982, 0.0845], ["O", 0.2297, 0.298, 0.402], ["O", 0.1719, 0.1751, 0.5484], ["O", 0.0706, 0.8621, 0.0577], ["O", 0.6013, 0.3484, 0.1176], ["B", 0.8621, 0.3104, 0.8726], ["O", 0.2079, 0.1255, 0.3166], ["Sc", 0.9337, 0.7015, 0.7843], ["O", 0.8111, 0.3723, 0.9544], ["O", 0.1351, 0.4202, 0.8706], ["B", 0.0676, 0.3505, 0.9433], ["Sc", 0.4765, 0.5756, 0.8601], ["O", 0.1859, 0.8144, 0.6685], ["O", 0.0249, 0.5861, 0.8789], ["O", 0.3306, 0.2948, 0.9218], ["B", 0.4912, 0.0849, 0.1122], ["B", 0.8603, 0.9125, 0.6446], ["B", 0.9661, 0.9199, 0.4649], ["B", 0.9703, 0.766, 0.318], ["O", 0.9452, 0.8806, 0.713], ["Sc", 0.5013, 0.0049, 0.9117], ["O", 0.4057, 0.5098, 0.0121], ["O", 0.0824, 0.5296, 0.2783], ["O", 0.196, 0.5886, 0.7856], ["O", 0.4732, 0.1481, 0.0191], ["O", 0.0252, 0.6833, 0.6525], ["O", 0.2072, 0.6531, 0.5661], ["O", 0.8202, 0.5683, 0.8165], ["O", 0.0674, 0.9645, 0.4825], ["O", 0.7077, 0.1558, 0.9495], ["B", 0.3304, 0.7973, 0.9471], ["O", 0.4998, 0.2473, 0.4169], ["B", 0.1315, 0.7078, 0.6263], ["B", 0.3502, 0.6039, 0.0366], ["Sc", 0.5921, 0.9935, 0.6706], ["O", 0.9747, 0.2976, 0.8683], ["O", 0.9949, 0.2069, 0.4748], ["O", 0.6391, 0.3562, 0.507], ["O", 0.2727, 0.9919, 0.6591], ["B", 0.1597, 0.2317, 0.3255], ["O", 0.4196, 0.6696, 0.2118], ["O", 0.8429, 0.1678, 0.3595], ["O", 0.0867, 0.2792, 0.2594], ["O", 0.5447, 0.411, 0.8939], ["O", 0.3577, 0.4688, 0.7661], ["O", 0.8517, 0.2994, 0.2025], ["B", 0.485, 0.1521, 0.4859], ["O", 0.387, 0.1013, 0.4594], ["O", 0.8105, 0.1999, 0.5505], ["O", 0.959, 0.0057, 0.8775], ["B", 0.7104, 0.5441, 0.7956], ["B", 0.0093, 0.9245, 0.8074], ["O", 0.8023, 0.8214, 0.8672], ["O", 0.4597, 0.1025, 0.2164], ["B", 0.1269, 0.6261, 0.3102], ["O", 0.5587, 0.8023, 0.1696], ["O", 0.0202, 0.4087, 0.0342], ["O", 0.4298, 0.3326, 0.2053], ["O", 0.3883, 0.8902, 0.9283], ["Sc", 0.2222, 0.0188, 0.4593], ["B", 0.2397, 0.266, 0.5138], ["B", 0.3063, 0.6425, 0.2153], ["O", 0.312, 0.3108, 0.5842], ["Sc", 0.4496, 0.3409, 0.0243], ["B", 0.5828, 0.3325, 0.4166], ["B", 0.1138, 0.8238, 0.9642], ["B", 0.823, 0.2041, 0.2568], ["O", 0.2649, 0.612, 0.1118], ["O", 0.2427, 0.6468, 0.3062], ["O", 0.7502, 0.1353, 0.1908], ["Sc", 0.7386, 0.2697, 0.0706], ["B", 0.3838, 0.819, 0.3993], ["O", 0.5359, 0.3027, 0.7288], ["O", 0.2222, 0.1986, 0.7967], ["B", 0.7272, 0.8757, 0.8063], ["O", 0.68, 0.4372, 0.7499], ["O", 0.566, 0.1233, 0.5591], ["O", 0.1353, 0.2477, 0.9662], ["O", 0.9338, 0.8583, 0.374], ["O", 0.4385, 0.7374, 0.4545], ["B", 0.5419, 0.3543, 0.2173], ["Sc", 0.9105, 0.8762, 0.0042], ["O", 0.4405, 0.0548, 0.7556], ["O", 0.849, 0.9861, 0.1067], ["O", 0.4124, 0.8516, 0.2917], ["Sc", 0.0011, 0.4105, 0.2028], ["O", 0.6693, 0.1179, 0.754], ["O", 0.068, 0.7176, 0.3483], ["B", 0.8933, 0.657, 0.1455], ["Sc", 0.3693, 0.1981, 0.3085], ["Sc", 0.3436, 0.7486, 0.5867], ["O", 0.7503, 0.9035, 0.6882], ["O", 0.3871, 0.6944, 0.9696], ["O", 0.8856, 0.698, 0.0378], ["O", 0.0136, 0.1629, 0.6695], ["O", 0.6896, 0.9444, 0.2147], ["O", 0.2182, 0.788, 0.9401]]}, "structure_after_r2scan": {"lattice_angstrom": [[12.003, -0.2, -0.178], [-0.2, 11.42, 0.06], [-0.178, 0.06, 12.364]], "sites_fractional": [["O", 0.2995, 0.8651, 0.4547], ["O", 0.4502, 0.9053, 0.6511], ["O", 0.8704, 0.9339, 0.5365], ["O", 0.1149, 0.9884, 0.7651], ["B", 0.732, 0.1655, 0.837], ["Sc", 0.0319, 0.1612, 0.8019], ["B", 0.6078, 0.8886, 0.165], ["B", 0.4647, 0.7537, 0.2411], ["O", 0.8861, 0.5402, 0.1463], ["O", 0.0423, 0.8227, 0.867], ["Sc", 0.666, 0.2835, 0.6164], ["Sc", 0.9103, 0.5255, 0.9821], ["Sc", 0.3465, 0.3023, 0.7307], ["O", 0.6378, 0.9249, 0.8303], ["O", 0.3848, 0.6669, 0.7451], ["O", 0.8424, 0.2106, 0.8352], ["O", 0.5933, 0.3901, 0.303], ["B", 0.3941, 0.9898, 0.7012], ["B", 0.1916, 0.937, 0.7047], ["B", 0.225, 0.2496, 0.8938], ["O", 0.9075, 0.7357, 0.224], ["B", 0.7696, 0.0113, 0.1556], ["B", 0.5788, 0.37, 0.7942], ["B", 0.0402, 0.1794, 0.5515], ["O", 0.6298, 0.6007, 0.8174], ["B", 0.1321, 0.5452, 0.8637], ["B", 0.8592, 0.2108, 0.4622], ["B", 0.3046, 0.5797, 0.7611], ["O", 0.5554, 0.969, 0.0943], ["O", 0.2309, 0.2959, 0.3924], ["O", 0.1566, 0.1743, 0.5309], ["O", 0.0732, 0.8765, 0.0472], ["O", 0.601, 0.3465, 0.1156], ["B", 0.8827, 0.3049, 0.8932], ["O", 0.2053, 0.1139, 0.3122], ["Sc", 0.9386, 0.6989, 0.7827], ["O", 0.8207, 0.3604, 0.9662], ["O", 0.1636, 0.4435, 0.909], ["B", 0.0869, 0.3625, 0.9607], ["Sc", 0.4787, 0.5715, 0.8663], ["O", 0.19, 0.8251, 0.6688], ["O", 0.0316, 0.5916, 0.8844], ["O", 0.3369, 0.2654, 0.9088], ["B", 0.4906, 0.0659, 0.1225], ["B", 0.862, 0.9128, 0.6425], ["B", 0.9591, 0.9126, 0.4666], ["B", 0.9687, 0.7678, 0.3146], ["O", 0.9487, 0.8807, 0.7083], ["Sc", 0.5231, 0.016, 0.9178], ["O", 0.406, 0.4997, 0.0121], ["O", 0.0707, 0.5247, 0.291], ["O", 0.2022, 0.6068, 0.7971], ["O", 0.4771, 0.1392, 0.0349], ["O", 0.0297, 0.6793, 0.6586], ["O", 0.2103, 0.6497, 0.5826], ["O", 0.8245, 0.559, 0.823], ["O", 0.0629, 0.9562, 0.4836], ["O", 0.6781, 0.1541, 0.9319], ["B", 0.3375, 0.8027, 0.9486], ["O", 0.4998, 0.2465, 0.4044], ["B", 0.1352, 0.7094, 0.6354], ["B", 0.3491, 0.5949, 0.0368], ["Sc", 0.5981, 0.0051, 0.6732], ["O", 0.9912, 0.3318, 0.8724], ["O", 0.974, 0.2032, 0.4626], ["O", 0.616, 0.3858, 0.4974], ["O", 0.2828, 0.0096, 0.6795], ["B", 0.1587, 0.2247, 0.3199], ["O", 0.4182, 0.6452, 0.2208], ["O", 0.8058, 0.1808, 0.3639], ["O", 0.0795, 0.2675, 0.2587], ["O", 0.5422, 0.3966, 0.8933], ["O", 0.3503, 0.4716, 0.7729], ["O", 0.8403, 0.2958, 0.1997], ["B", 0.4801, 0.1555, 0.4814], ["O", 0.3809, 0.1004, 0.4576], ["O", 0.8004, 0.2404, 0.5459], ["O", 0.9586, 0.0098, 0.8665], ["B", 0.7152, 0.5301, 0.802], ["B", 0.0133, 0.9296, 0.8015], ["O", 0.8084, 0.8163, 0.8582], ["O", 0.4509, 0.0768, 0.2203], ["B", 0.1228, 0.6272, 0.3083], ["O", 0.5598, 0.7836, 0.1884], ["O", 0.0315, 0.4108, 0.0485], ["O", 0.4294, 0.3224, 0.1964], ["O", 0.4051, 0.8936, 0.9255], ["Sc", 0.216, 0.0106, 0.4525], ["B", 0.2329, 0.2676, 0.5024], ["B", 0.3031, 0.6268, 0.2132], ["O", 0.3032, 0.3122, 0.5766], ["Sc", 0.4458, 0.3249, 0.0205], ["B", 0.5731, 0.3473, 0.4051], ["B", 0.1193, 0.8357, 0.9604], ["B", 0.8024, 0.2028, 0.2582], ["O", 0.2655, 0.5989, 0.1098], ["O", 0.2378, 0.643, 0.2966], ["O", 0.7359, 0.1233, 0.1907], ["Sc", 0.728, 0.2585, 0.0667], ["B", 0.3837, 0.8055, 0.4071], ["O", 0.5197, 0.3081, 0.7192], ["O", 0.1928, 0.2297, 0.7877], ["B", 0.7359, 0.8787, 0.8008], ["O", 0.6856, 0.4135, 0.7617], ["O", 0.5596, 0.1337, 0.5581], ["O", 0.1444, 0.2515, 0.9721], ["O", 0.9226, 0.8494, 0.3781], ["O", 0.437, 0.7261, 0.4691], ["B", 0.5405, 0.3545, 0.2094], ["Sc", 0.9142, 0.8843, 0.9928], ["O", 0.4586, 0.0648, 0.7657], ["O", 0.8447, 0.006, 0.0807], ["O", 0.4149, 0.8333, 0.303], ["Sc", 0.9941, 0.4038, 0.2062], ["O", 0.6855, 0.1431, 0.7382], ["O", 0.0709, 0.7267, 0.3405], ["B", 0.8956, 0.6604, 0.1401], ["Sc", 0.3684, 0.1868, 0.3011], ["Sc", 0.3478, 0.7527, 0.5955], ["O", 0.7545, 0.9091, 0.687], ["O", 0.3849, 0.692, 0.9736], ["O", 0.8907, 0.7027, 0.0348], ["O", 0.0021, 0.1634, 0.6502], ["O", 0.7134, 0.9148, 0.1977], ["O", 0.2249, 0.8038, 0.9462]]}, "run_times": ["r²SCAN and HSE06 on the channel's crystal in our DFT code (8 atoms): 41 s on 16 vCPUs (AMD EPYC).", "melt, quench and vibrations of the glass with PET-MAD, 6 runs (125 atoms): 2,438 to 2,941 s each on 4 vCPUs (AMD EPYC).", "r²SCAN relaxation of the glass in our DFT code, 6 runs (125 atoms): 363 to 1,267 s each on 16 vCPUs (AMD EPYC, Intel Xeon).", "levels of the glass in our DFT code, once with HSE06 and twice with dielectric-dependent PBE0, 6 runs (125 atoms): 294 to 540 s each on 16 vCPUs (AMD EPYC).", "melt and quench of the insulator on the channel with PET-MAD, 10 runs (250 atoms): 692 to 1,489 s each on 16 vCPUs (AMD EPYC, Intel Xeon).", "r²SCAN relaxation of the stack in our DFT code, 10 runs (250 atoms): 233 to 626 s each on 16 vCPUs (AMD EPYC, Intel Xeon)."]}